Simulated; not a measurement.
{"material": "amorphous In₃₅Zn₂₅Ge₂₁Sn₁₉ oxide", "nominal_atomic_percent": {"Ge": 8.16, "In": 13.59, "O": 61.17, "Sn": 7.38, "Zn": 9.71}, "how_its_cells_were_made": "The learned potential PET-MAD-S 1.6 cooled 6 melts of about 102 atoms (starting temperature 3400 to 3900 K) at 74 to 86 K/ps, with its pressure corrected to DFT's, to 45% of their starting temperature, and then to 300 K in a few ps. VASP, in r²SCAN+rVV10 without spin, then relaxed each glass's atoms and volume at 0 K. Springs kept the hot anions from pairing. So fast a quench leaves more disorder than a real glass has, and the composition may really crystallise or unmix.", "cell": "Number 5 of 6. One cell's values scatter about the glass's.", "atoms_in_the_cell": {"Ge": 8, "In": 14, "O": 63, "Sn": 8, "Zn": 10}, "structure": {"method": "A learned potential's quench, last relaxed in r²SCAN+rVV10 by our DFT code.", "cubic_cell_side_angstrom": 10.962, "positions_angstrom": {"Ge": [[1.74, 1.92, 4.43], [0.75, 6.18, 2.78], [8.61, 3.58, 7.22], [10.47, 8.1, 4.73], [5.77, 5.46, 5.74], [2.64, 8.55, 0.83], [8.71, 5.28, 0.02], [8.75, 8.8, 9.15]], "In": [[8.47, 5.06, 3.43], [2.26, 3.73, 1.1], [7.23, 0.06, 6.71], [4.76, 8.63, 7.03], [3.58, 7.39, 3.81], [10.01, 6.49, 7.96], [4.08, 0.75, 1.69], [5.87, 4.0, 1.16], [7.09, 0.53, 2.15], [6.19, 6.54, 9.1], [0.84, 10.52, 2.7], [0.31, 3.68, 8.8], [6.61, 2.69, 4.32], [1.45, 1.09, 10.61]], "O": [[10.43, 9.51, 1.49], [2.89, 10.72, 9.41], [4.38, 5.68, 4.71], [5.6, 3.75, 6.1], [5.49, 7.73, 3.23], [5.59, 8.56, 8.92], [2.25, 4.76, 6.66], [1.15, 10.39, 7.28], [10.88, 10.87, 9.67], [5.63, 2.13, 2.34], [8.26, 1.12, 0.48], [7.29, 6.2, 5.22], [2.79, 0.56, 3.48], [10.51, 7.43, 3.07], [8.91, 8.7, 5.04], [1.13, 5.7, 8.92], [4.49, 5.17, 9.1], [3.14, 2.0, 0.44], [2.28, 3.2, 3.29], [9.23, 0.6, 6.17], [10.11, 4.64, 7.0], [0.82, 3.15, 10.68], [10.53, 4.97, 3.72], [6.39, 9.24, 5.78], [2.17, 7.67, 2.29], [0.56, 2.93, 5.42], [6.61, 1.47, 8.18], [1.87, 5.97, 4.12], [8.08, 7.31, 8.43], [4.32, 10.69, 6.94], [0.32, 0.92, 4.12], [3.56, 8.99, 5.14], [7.27, 4.43, 8.0], [4.34, 8.42, 0.48], [3.73, 2.57, 8.34], [8.27, 9.08, 10.8], [0.99, 5.43, 1.26], [2.32, 10.26, 1.16], [7.0, 5.71, 10.9], [2.95, 1.5, 5.71], [9.58, 4.95, 9.52], [5.66, 10.92, 0.35], [10.45, 8.29, 8.85], [6.05, 0.95, 5.19], [0.83, 9.19, 4.54], [1.72, 8.02, 10.44], [7.56, 9.44, 2.52], [8.55, 10.3, 8.29], [8.4, 1.86, 3.22], [10.94, 6.9, 5.98], [2.75, 7.87, 7.59], [9.68, 6.73, 0.43], [3.99, 4.75, 1.67], [8.38, 3.3, 5.49], [0.1, 1.14, 1.34], [8.8, 4.15, 1.37], [6.08, 3.03, 10.31], [1.06, 1.82, 8.17], [8.0, 6.95, 2.73], [6.54, 4.44, 3.2], [5.17, 10.49, 3.04], [9.45, 2.42, 8.26], [5.21, 6.52, 7.06]], "Sn": [[2.85, 0.94, 7.69], [4.3, 10.94, 4.84], [5.55, 3.24, 8.36], [10.37, 0.56, 7.79], [2.97, 5.93, 8.03], [0.67, 4.89, 5.48], [8.97, 8.24, 1.57], [7.15, 8.1, 4.27]], "Zn": [[0.55, 6.51, 10.62], [1.31, 9.33, 9.03], [4.64, 9.86, 9.99], [6.82, 1.2, 10.13], [1.86, 9.01, 6.16], [3.76, 4.36, 3.55], [9.69, 1.82, 4.73], [9.55, 2.34, 1.53], [9.72, 10.86, 0.26], [5.65, 9.0, 1.76]]}}, "density": {"method": "The volume that VASP's r²SCAN+rVV10 gave after the learned potential's quench.", "known_error": "It was 4% from the measured density (root mean square) in 45 oxide glasses and dense films.", "g_per_cm3": 6.05}, "thermal_conductivity": {"method": "Calculated by the harmonic theory of Allen and Feldman, in r²SCAN+rVV10 without spin, by our plane-wave PAW DFT code. That relaxed the cell's atoms again at its volume, to 0.003 eV/Å, and found its force constants by perturbation theory, at 500 eV and Γ. They were interpolated to 4×4×4 wavevectors, with the long-ranged forces of the Born charges. A mode's diffusivity sums its couplings to the others by the heat flux, and we gave that sum's delta function a Gaussian's standard deviation of 0.97 meV, which is four spacings of the lower half of the modes. The modes have Bose–Einstein statistics, and the structure is frozen at every temperature. Anharmonicity, the long free paths of sound waves, any electrons' heat and a film's interfaces are left out.", "known_error": "It usually reads low, and it failed its check on films. For about 55 bulk oxide glasses at room temperature, it gave a median 0.8 of the measured value, and 0.65 to 1.1 for eight in ten. About a quarter of those were measured as diffusivities, which we multiplied by our own heat capacities. For 19 oxide and nitride films the median was 0.8 too, but that range was 0.5 to 1.6, and it predicted the changes between one laboratory's films no better than assuming none. In–Zn and In–Ga–Zn oxides read 0.45 to 0.75, and no oxide of Hf or Zr could be checked. Other temperatures are nearly unchecked, and the cold values can be much lower still, as Si₃N₄'s was at 100 K.", "at_300_k_w_per_m_k": 0.715, "along_x_y_and_z_at_300_k_w_per_m_k": [0.72, 0.719, 0.706], "by_temperature_w_per_m_k": {"100 K": 0.424, "150 K": 0.546, "200 K": 0.625, "250 K": 0.678, "300 K": 0.715, "400 K": 0.76, "500 K": 0.784, "600 K": 0.799}}, "dielectric_response": {"method": "Perturbation theory in r²SCAN+rVV10 by our DFT code, on a shifted 2×2×2 mesh, with the ions' part from the harmonic modes at Γ. One soft mode can dominate that part in a cell.", "known_error": "These weren't themselves checked against measurements. In 356 oxide cells both constants were a median 2% above those of a method in VASP, whose static constant erred by about 25% against measured oxides. That one was 1.6 to 1.8 times too high for five of nine films with much La or Zr, and only 0.4 to 0.6 of the four highest measured constants, those of Nb₂O₅, SrTa₂O₆, LaLuO₃ and a bismuth borate.", "electronic_dielectric_constant": 4.09, "static_dielectric_constant": 14.0, "mean_born_charges_e": {"Ge": 3.43, "In": 3.27, "O": -2.02, "Sn": 4.06, "Zn": 2.17}}, "run_times": ["r²SCAN+rVV10 relaxation, perturbation theory with a field and Allen–Feldman sums in our DFT code (103 atoms): 777 s on 16 vCPUs (AMD EPYC)."]}